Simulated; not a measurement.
{"formula": "MgSe2O5", "space_group": "Pbcn", "property": "infrared spectrum", "method": {"name": "r²SCAN, from the harmonic vibrations at Γ and the Born charges", "program": "dft", "known_error": "In our tests of r²SCAN on 200 measured infrared and Raman lines of 41 crystals, half of the frequencies were within 1.6% and nine in ten within 7%, soft ones worst, but no intensity was compared with a measurement."}, "notes": ["By symmetry, the optical modes are 11Ag + 13B1g + 11B2g + 13B3g, seen in Raman spectra alone; 12B1u + 10B2u + 12B3u, seen in infrared spectra alone; and 11Au, seen in neither.", "Only a few kinds of bond are examined in naming a mode's motion, so it may also stretch others.", "The lines are at their harmonic, transverse frequencies. Stability away from Γ wasn't calculated. Intensities are areas, averaged over directions and for a mole of the formula as it's written. A relative one has the largest as 100, and is null where symmetry forbids the line. Brackets give the direction of the field that is absorbed. Only the main shares of the kinetic energy are given.", "The remaining notes are on the crystal's structure and ground state.", "The gap in r²SCAN is typically 20 to 30% too narrow, by our tests."], "caution": "Some of these results are doubtful; see the notes after them.", "values": {"infrared_active_lines": 34, "strongest_line_cm-1": 749, "its_intensity_km_per_mol": 782, "total_intensity_km_per_mol": 5055, "highest_polar_longitudinal_frequency_cm-1": 911, "lines": [{"frequency_cm-1": 58, "symmetry": "B1g", "relative_intensity": null, "raman_active": true, "kinetic_energy": "Se 68%, O 29%", "motion": "shifts Se₂O₅ groups"}, {"frequency_cm-1": 67, "symmetry": "B1u (∥ c)", "relative_intensity": 0, "raman_active": false, "kinetic_energy": "O 62%, Se 32%"}, {"frequency_cm-1": 71, "symmetry": "B3g", "relative_intensity": null, "raman_active": true, "kinetic_energy": "Se 73%, O 24%"}, {"frequency_cm-1": 80, "symmetry": "B3u (∥ a)", "relative_intensity": 3, "raman_active": false, "kinetic_energy": "Se 71%, O 25%", "motion": "shifts Se₂O₅ groups"}, {"frequency_cm-1": 99, "symmetry": "B3g", "relative_intensity": null, "raman_active": true, "kinetic_energy": "Se 70%, O 28%", "motion": "shifts Se₂O₅ groups"}, {"frequency_cm-1": 108, "symmetry": "B3u (∥ a)", "relative_intensity": 5, "raman_active": false, "kinetic_energy": "Se 60%, O 29%", "motion": "turns Se₂O₅ groups"}, {"frequency_cm-1": 111, "symmetry": "Ag", "relative_intensity": null, "raman_active": true, "kinetic_energy": "O 52%, Se 43%"}, {"frequency_cm-1": 116, "symmetry": "B1u (∥ c)", "relative_intensity": 0, "raman_active": false, "kinetic_energy": "O 74%, Mg 19%", "motion": "bends Se₂O₅ groups"}, {"frequency_cm-1": 119, "symmetry": "Au", "relative_intensity": null, "raman_active": false, "kinetic_energy": "Se 71%, O 28%"}, {"frequency_cm-1": 127, "symmetry": "B1g", "relative_intensity": null, "raman_active": true, "kinetic_energy": "O 80%, Se 17%"}, {"frequency_cm-1": 129, "symmetry": "Ag", "relative_intensity": null, "raman_active": true, "kinetic_energy": "Se 65%, O 35%", "motion": "turns Se₂O₅ groups"}, {"frequency_cm-1": 129, "symmetry": "B2g", "relative_intensity": null, "raman_active": true, "kinetic_energy": "Se 72%, O 25%", "motion": "shifts Se₂O₅ groups"}, {"frequency_cm-1": 133, "symmetry": "Au", "relative_intensity": null, "raman_active": false, "kinetic_energy": "Se 54%, O 46%"}, {"frequency_cm-1": 136, "symmetry": "B3g", "relative_intensity": null, "raman_active": true, "kinetic_energy": "O 65%, Se 28%"}, {"frequency_cm-1": 142, "symmetry": "B1g", "relative_intensity": null, "raman_active": true, "kinetic_energy": "O 59%, Se 38%"}, {"frequency_cm-1": 148, "symmetry": "B1u (∥ c)", "relative_intensity": 0, "raman_active": false, "kinetic_energy": "Se 77%, O 20%", "motion": "turns Se₂O₅ groups"}, {"frequency_cm-1": 153, "symmetry": "B2g", "relative_intensity": null, "raman_active": true, "kinetic_energy": "Se 58%, O 40%", "motion": "turns Se₂O₅ groups"}, {"frequency_cm-1": 153, "symmetry": "B2u (∥ b)", "relative_intensity": 0, "raman_active": false, "kinetic_energy": "Se 63%, O 32%", "motion": "turns Se₂O₅ groups"}, {"frequency_cm-1": 159, "symmetry": "B1g", "relative_intensity": null, "raman_active": true, "kinetic_energy": "Se 71%, O 28%", "motion": "turns Se₂O₅ groups"}, {"frequency_cm-1": 166, "symmetry": "B3g", "relative_intensity": null, "raman_active": true, "kinetic_energy": "O 55%, Se 44%", "motion": "bends Se₂O₅ groups"}, {"frequency_cm-1": 169, "symmetry": "B1u (∥ c)", "relative_intensity": 8, "raman_active": false, "kinetic_energy": "O 57%, Se 42%"}, {"frequency_cm-1": 174, "symmetry": "B3u (∥ a)", "relative_intensity": 0, "raman_active": false, "kinetic_energy": "O 91%", "motion": "bends Se₂O₅ groups"}, {"frequency_cm-1": 184, "symmetry": "B2u (∥ b)", "relative_intensity": 2, "raman_active": false, "kinetic_energy": "O 62%, Se 37%", "motion": "bends Se₂O₅ groups"}, {"frequency_cm-1": 187, "symmetry": "B3u (∥ a)", "relative_intensity": 1, "raman_active": false, "kinetic_energy": "O 53%, Mg 31%, Se 16%"}, {"frequency_cm-1": 189, "symmetry": "B1g", "relative_intensity": null, "raman_active": true, "kinetic_energy": "O 54%, Se 35%"}, {"frequency_cm-1": 189, "symmetry": "Ag", "relative_intensity": null, "raman_active": true, "kinetic_energy": "Se 54%, O 41%", "motion": "bends Se₂O₅ groups"}, {"frequency_cm-1": 190, "symmetry": "B2g", "relative_intensity": null, "raman_active": true, "kinetic_energy": "O 72%, Se 28%", "motion": "bends Se₂O₅ groups"}, {"frequency_cm-1": 195, "symmetry": "Au", "relative_intensity": null, "raman_active": false, "kinetic_energy": "Se 60%, O 39%", "motion": "bends Se₂O₅ groups"}, {"frequency_cm-1": 196, "symmetry": "B2u (∥ b)", "relative_intensity": 0, "raman_active": false, "kinetic_energy": "O 62%, Se 30%", "motion": "bends Se₂O₅ groups"}, {"frequency_cm-1": 199, "symmetry": "B3g", "relative_intensity": null, "raman_active": true, "kinetic_energy": "O 81%", "motion": "turns Se₂O₅ groups"}, {"frequency_cm-1": 215, "symmetry": "B2g", "relative_intensity": null, "raman_active": true, "kinetic_energy": "O 56%, Se 37%", "motion": "bends Se₂O₅ groups"}, {"frequency_cm-1": 230, "symmetry": "B3u (∥ a)", "relative_intensity": 0, "raman_active": false, "kinetic_energy": "O 82%"}, {"frequency_cm-1": 243, "symmetry": "Ag", "relative_intensity": null, "raman_active": true, "kinetic_energy": "O 68%, Se 25%", "motion": "bends Se₂O₅ groups"}, {"frequency_cm-1": 246, "symmetry": "Au", "relative_intensity": null, "raman_active": false, "kinetic_energy": "O 74%, Mg 23%", "motion": "bends Se₂O₅ groups"}, {"frequency_cm-1": 248, "symmetry": "B1u (∥ c)", "relative_intensity": 12, "raman_active": false, "kinetic_energy": "O 66%, Mg 31%"}, {"frequency_cm-1": 248, "symmetry": "B1g", "relative_intensity": null, "raman_active": true, "kinetic_energy": "O 66%, Mg 30%", "motion": "bends Se₂O₅ groups"}, {"frequency_cm-1": 260, "symmetry": "B3g", "relative_intensity": null, "raman_active": true, "kinetic_energy": "Mg 59%, O 31%"}, {"frequency_cm-1": 275, "symmetry": "B3g", "relative_intensity": null, "raman_active": true, "kinetic_energy": "O 80%", "motion": "bends Se₂O₅ groups"}, {"frequency_cm-1": 281, "symmetry": "B2g", "relative_intensity": null, "raman_active": true, "kinetic_energy": "Mg 54%, O 38%"}, {"frequency_cm-1": 285, "symmetry": "B1u (∥ c)", "relative_intensity": 1, "raman_active": false, "kinetic_energy": "O 58%, Mg 31%", "motion": "bends Se₂O₅ groups"}, {"frequency_cm-1": 286, "symmetry": "Au", "relative_intensity": null, "raman_active": false, "kinetic_energy": "O 55%, Mg 28%, Se 17%", "motion": "bends Se₂O₅ groups"}, {"frequency_cm-1": 296, "symmetry": "Ag", "relative_intensity": null, "raman_active": true, "kinetic_energy": "Mg 78%", "motion": "stretches Mg–O"}, {"frequency_cm-1": 302, "symmetry": "B1g", "relative_intensity": null, "raman_active": true, "kinetic_energy": "Mg 49%, O 44%", "motion": "stretches Mg–O"}, {"frequency_cm-1": 313, "symmetry": "B3u (∥ a)", "relative_intensity": 2, "raman_active": false, "kinetic_energy": "Mg 50%, O 38%", "motion": "stretches Mg–O"}, {"frequency_cm-1": 315, "symmetry": "B1u (∥ c)", "relative_intensity": 0, "raman_active": false, "kinetic_energy": "Mg 63%, O 31%"}, {"frequency_cm-1": 316, "symmetry": "Ag", "relative_intensity": null, "raman_active": true, "kinetic_energy": "O 69%, Se 31%", "motion": "bends Se₂O₅ groups"}, {"frequency_cm-1": 320, "symmetry": "B2u (∥ b)", "relative_intensity": 52, "raman_active": false, "kinetic_energy": "Mg 72%, O 16%", "motion": "stretches Mg–O"}, {"frequency_cm-1": 324, "symmetry": "B3u (∥ a)", "relative_intensity": 15, "raman_active": false, "kinetic_energy": "Mg 59%, O 33%"}, {"frequency_cm-1": 336, "symmetry": "B2g", "relative_intensity": null, "raman_active": true, "kinetic_energy": "O 43%, Mg 29%, Se 28%", "motion": "bends Se₂O₅ groups"}, {"frequency_cm-1": 337, "symmetry": "Au", "relative_intensity": null, "raman_active": false, "kinetic_energy": "O 52%, Se 30%, Mg 18%", "motion": "bends Se₂O₅ groups"}, {"frequency_cm-1": 342, "symmetry": "B2u (∥ b)", "relative_intensity": 0, "raman_active": false, "kinetic_energy": "O 68%, Se 30%", "motion": "bends Se₂O₅ groups"}, {"frequency_cm-1": 353, "symmetry": "B3g", "relative_intensity": null, "raman_active": true, "kinetic_energy": "Mg 76%, O 22%", "motion": "stretches Mg–O"}, {"frequency_cm-1": 355, "symmetry": "B1g", "relative_intensity": null, "raman_active": true, "kinetic_energy": "Mg 88%", "motion": "stretches Mg–O"}, {"frequency_cm-1": 373, "symmetry": "Ag", "relative_intensity": null, "raman_active": true, "kinetic_energy": "O 88%", "motion": "bends Se₂O₅ groups"}, {"frequency_cm-1": 383, "symmetry": "B3u (∥ a)", "relative_intensity": 97, "raman_active": false, "kinetic_energy": "O 75%", "motion": "bends Se₂O₅ groups"}, {"frequency_cm-1": 397, "symmetry": "B1g", "relative_intensity": null, "raman_active": true, "kinetic_energy": "O 91%", "motion": "bends Se₂O₅ groups"}, {"frequency_cm-1": 398, "symmetry": "Au", "relative_intensity": null, "raman_active": false, "kinetic_energy": "O 79%", "motion": "bends Se₂O₅ groups"}, {"frequency_cm-1": 402, "symmetry": "B3g", "relative_intensity": null, "raman_active": true, "kinetic_energy": "O 66%, Mg 23%", "motion": "bends Se₂O₅ groups"}, {"frequency_cm-1": 417, "symmetry": "B2g", "relative_intensity": null, "raman_active": true, "kinetic_energy": "O 88%", "motion": "bends Se₂O₅ groups"}, {"frequency_cm-1": 417, "symmetry": "B1u (∥ c)", "relative_intensity": 28, "raman_active": false, "kinetic_energy": "O 75%, Mg 18%", "motion": "bends Se₂O₅ groups"}, {"frequency_cm-1": 436, "symmetry": "B2u (∥ b)", "relative_intensity": 7, "raman_active": false, "kinetic_energy": "O 94%", "motion": "bends Se₂O₅ groups"}, {"frequency_cm-1": 436, "symmetry": "B1u (∥ c)", "relative_intensity": 76, "raman_active": false, "kinetic_energy": "O 76%", "motion": "bends Se₂O₅ groups"}, {"frequency_cm-1": 442, "symmetry": "B3u (∥ a)", "relative_intensity": 6, "raman_active": false, "kinetic_energy": "O 84%", "motion": "bends Se₂O₅ groups"}, {"frequency_cm-1": 443, "symmetry": "Ag", "relative_intensity": null, "raman_active": true, "kinetic_energy": "O 82%", "motion": "bends Se₂O₅ groups"}, {"frequency_cm-1": 449, "symmetry": "B2u (∥ b)", "relative_intensity": 2, "raman_active": false, "kinetic_energy": "O 85%", "motion": "bends Se₂O₅ groups"}, {"frequency_cm-1": 451, "symmetry": "B1g", "relative_intensity": null, "raman_active": true, "kinetic_energy": "O 82%", "motion": "bends Se₂O₅ groups"}, {"frequency_cm-1": 454, "symmetry": "B3g", "relative_intensity": null, "raman_active": true, "kinetic_energy": "O 86%", "motion": "bends Se₂O₅ groups"}, {"frequency_cm-1": 455, "symmetry": "B2g", "relative_intensity": null, "raman_active": true, "kinetic_energy": "O 83%", "motion": "bends Se₂O₅ groups"}, {"frequency_cm-1": 460, "symmetry": "Au", "relative_intensity": null, "raman_active": false, "kinetic_energy": "O 76%", "motion": "bends Se₂O₅ groups"}, {"frequency_cm-1": 503, "symmetry": "Ag", "relative_intensity": null, "raman_active": true, "kinetic_energy": "O 85%, Se 15%", "motion": "stretches Se–O symmetrically"}, {"frequency_cm-1": 503, "symmetry": "B2g", "relative_intensity": null, "raman_active": true, "kinetic_energy": "O 84%, Se 16%", "motion": "stretches Se–O symmetrically"}, {"frequency_cm-1": 508, "symmetry": "B2u (∥ b)", "relative_intensity": 22, "raman_active": false, "kinetic_energy": "O 83%, Se 17%", "motion": "stretches Se–O symmetrically"}, {"frequency_cm-1": 516, "symmetry": "B3u (∥ a)", "relative_intensity": 56, "raman_active": false, "kinetic_energy": "O 89%", "motion": "stretches Se–O antisymmetrically"}, {"frequency_cm-1": 529, "symmetry": "Au", "relative_intensity": null, "raman_active": false, "kinetic_energy": "O 82%, Se 15%", "motion": "stretches Se–O symmetrically"}, {"frequency_cm-1": 534, "symmetry": "B3g", "relative_intensity": null, "raman_active": true, "kinetic_energy": "O 89%", "motion": "stretches Se–O antisymmetrically"}, {"frequency_cm-1": 563, "symmetry": "B1g", "relative_intensity": null, "raman_active": true, "kinetic_energy": "O 86%", "motion": "stretches Se–O antisymmetrically"}, {"frequency_cm-1": 584, "symmetry": "B1u (∥ c)", "relative_intensity": 29, "raman_active": false, "kinetic_energy": "O 80%", "motion": "stretches Se–O antisymmetrically"}, {"frequency_cm-1": 749, "symmetry": "B2u (∥ b)", "relative_intensity": 100, "raman_active": false, "kinetic_energy": "O 80%, Se 20%", "motion": "stretches Se–O antisymmetrically"}, {"frequency_cm-1": 751, "symmetry": "B1u (∥ c)", "relative_intensity": 5, "raman_active": false, "kinetic_energy": "O 81%, Se 18%", "motion": "stretches Se–O antisymmetrically"}, {"frequency_cm-1": 756, "symmetry": "B3u (∥ a)", "relative_intensity": 46, "raman_active": false, "kinetic_energy": "O 81%, Se 19%", "motion": "stretches Se–O antisymmetrically"}, {"frequency_cm-1": 768, "symmetry": "B3g", "relative_intensity": null, "raman_active": true, "kinetic_energy": "O 83%, Se 17%", "motion": "stretches Se–O antisymmetrically"}, {"frequency_cm-1": 791, "symmetry": "Ag", "relative_intensity": null, "raman_active": true, "kinetic_energy": "O 82%, Se 18%", "motion": "stretches Se–O antisymmetrically"}, {"frequency_cm-1": 798, "symmetry": "Au", "relative_intensity": null, "raman_active": false, "kinetic_energy": "O 82%, Se 17%", "motion": "stretches Se–O antisymmetrically"}, {"frequency_cm-1": 805, "symmetry": "B1g", "relative_intensity": null, "raman_active": true, "kinetic_energy": "O 83%, Se 17%", "motion": "stretches Se–O antisymmetrically"}, {"frequency_cm-1": 825, "symmetry": "Au", "relative_intensity": null, "raman_active": false, "kinetic_energy": "O 87%", "motion": "stretches Se–O"}, {"frequency_cm-1": 827, "symmetry": "B1u (∥ c)", "relative_intensity": 28, "raman_active": false, "kinetic_energy": "O 88%", "motion": "stretches Se–O symmetrically"}, {"frequency_cm-1": 830, "symmetry": "B1g", "relative_intensity": null, "raman_active": true, "kinetic_energy": "O 90%", "motion": "stretches Se–O symmetrically"}, {"frequency_cm-1": 852, "symmetry": "B3u (∥ a)", "relative_intensity": 12, "raman_active": false, "kinetic_energy": "O 89%", "motion": "stretches Se–O"}, {"frequency_cm-1": 856, "symmetry": "B2g", "relative_intensity": null, "raman_active": true, "kinetic_energy": "O 87%", "motion": "stretches Se–O"}, {"frequency_cm-1": 861, "symmetry": "Ag", "relative_intensity": null, "raman_active": true, "kinetic_energy": "O 89%", "motion": "stretches Se–O symmetrically"}, {"frequency_cm-1": 861, "symmetry": "B3g", "relative_intensity": null, "raman_active": true, "kinetic_energy": "O 90%", "motion": "stretches Se–O symmetrically"}, {"frequency_cm-1": 871, "symmetry": "B2u (∥ b)", "relative_intensity": 30, "raman_active": false, "kinetic_energy": "O 88%", "motion": "stretches Se–O"}, {"frequency_cm-1": 910, "symmetry": "B2g", "relative_intensity": null, "raman_active": true, "kinetic_energy": "O 84%, Se 16%", "motion": "stretches Se–O"}]}, "structure": {"cell": {"a": 6.825, "b": 10.39, "c": 6.044}, "sites": [["Mg", "4c", 0, 0.0601, 0.25], ["Se", "8d", 0.1329, 0.3456, 0.0304], ["O", "4c", 0, 0.4315, 0.25], ["O", "8d", 0.1576, 0.0679, 0.5477], ["O", "8d", 0.1912, 0.2086, 0.1572]], "relaxed_in": "r²SCAN", "starting_structure": "a calculated one from the Materials Project"}, "ground_state": {"method": "r²SCAN", "program": "dft", "energy_above_hull_meV_per_atom": 0, "magnetic_order": "none"}, "notes_on_the_results": {"notes": ["The second strongest line, at 383 cm⁻¹, is 97% as strong as the strongest, so a small error could make them change places.", "The Born charges, as means over directions and each element's atoms, are 2.41 for Mg, 3.05 for Se and −1.70 for O. A line's dipole needn't follow from the mean Born charges, since their principal values run from 1.99 to 4.27 for Se and from −3.87 to −0.69 for O."]}, "run_times": {"this_property": ["r²SCAN DFPT Γ-point phonons, permittivity and Born charges with their ground state (32 atoms, 24 k-points, further k-points of its own for the field's response): 2.1 min on 16 vCPUs (AMD EPYC)."]}}